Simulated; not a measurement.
{"formula": "C16H8O10Sc2", "space_group": "I4_122", "property": "effective masses", "method": {"name": "r²SCAN+rVV10 without spin–orbit coupling or phonons, as the bare bands' conductivity masses, averaged over each edge's carriers at 300 K", "program": "The DFT code and BoltzTraP2 26.3.1", "known_error": "We have no test on bands as narrow as its holes', whose masses depend strongly on the functional, and whose real carriers often hop as small polarons, while in our tests the electrons' masses of 12 semiconductors were 8% off HSE06's."}, "notes": ["A carrier's mass is the harmonic mean over directions.", "The distance to the next band is the least at one k-point, among the states within 0.1 eV of the edge.", "A density-of-states mass gives the effective density of states at 300 K, and can lie under the conductivity mass where a band isn't parabolic.", "Values are capped at 50 mₑ. A heavier mass is only rough, and the interpolation's noise can make it far too light.", "Coordinates of k are in the reciprocal axes of the conventional cell.", "The remaining notes are on the crystal's structure and ground state.", "The gap in r²SCAN+rVV10 is typically 20 to 30% too narrow, by our tests."], "values": {"electron_mass_mₑ": 2.1, "electron_masses_by_direction_mₑ": {"in the ab plane": 2.8, "along c": 1.4}, "electron_density_of_states_mass_mₑ": 2.0, "effective_density_of_conduction_states_at_300_K_per_cm3": 6.9e+19, "conduction_bottom_at": "Γ", "distance_to_the_next_conduction_band_eV": 0.18, "hole_mass_mₑ": "over 50", "hole_masses_by_direction_mₑ": {"in the ab plane": "over 50", "along c": "over 50"}, "hole_density_of_states_mass_mₑ": 18, "effective_density_of_valence_states_at_300_K_per_cm3": 1.9e+21, "valence_top_at": "zone-boundary point k = (1, 0, 0)", "distance_to_the_next_valence_band_eV": 0.0}, "structure": {"cell": {"a": 15.372, "c": 12.447}, "sites": [["Sc", "8e", 0.1836, 0.8164, 0], ["H", "8c", 0, 0, 0.1279], ["H", "8f", 0.693, 0.25, 0.125], ["H", "16g", 0.0636, 0.6245, 0.8254], ["C", "8c", 0, 0, 0.2148], ["C", "8c", 0, 0, 0.4407], ["C", "16g", 0.0365, 0.5689, 0.8669], ["C", "16g", 0.038, 0.5682, 0.9788], ["C", "16g", 0.082, 0.6403, 0.0377], ["O", "8f", 0.7555, 0.25, 0.125], ["O", "16g", 0.0995, 0.7087, 0.9862], ["O", "16g", 0.1006, 0.6277, 0.1352]], "relaxed_in": "r²SCAN+rVV10", "starting_structure": "a measured one from the Crystallography Open Database"}, "ground_state": {"method": "r²SCAN+rVV10", "program": "dft", "energy_above_hull_meV_per_atom": 170, "magnetic_order": "none"}, "notes_on_the_results": {"notes": ["The valence band comes within 0.02 eV of its top at Γ too.", "Holes, whose edge lies at the zone-boundary point k = (1, 0, 0): 810 mₑ in the ab plane and 66 along c, with a harmonic mean of 170. Their band comes within 0.02 eV of that edge at Γ, where the gap counts as direct. Their density-of-states mass, with all bands and valleys, is 17.9 mₑ. At the edge's own wavevector, the next band lies 0.01 eV lower. Among the states within 0.1 eV of the edge, that vertical distance falls to zero."]}, "run_times": {"this_property": ["r²SCAN+rVV10 single point with band energies, 5 runs (72 atoms, 2×2×2 k-mesh): from 23 s (bands at 9 k-points) to 4.3 min (bands at 320 k-points) on 16 vCPUs (AMD EPYC), summing to 12 min.", "BoltzTraP2, band interpolation and Boltzmann transport (72 atoms, 6 bands, 108 irreducible k-points): 2 s on 4 vCPUs (AMD EPYC).", "Together these used 3.1 vCPU-hours."]}}